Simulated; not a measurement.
{"material": "Sb(0001) on TiN(110) (rock salt structure)", "family": "metal films on conducting carbides and nitrides", "design": {"metal": "Sb(0001)", "substrate": "TiN(110)"}, "interface": "Sb(0001) on TiN(110) (rock salt structure)", "metal_structure": "α-arsenic", "model": "A clean film on a clean face, at 0 K. It is strained to a common cell with at least six of its atoms to a layer, and never to a smaller one or a multiple of that, even where the two lattices match, so it usually meets the face at many different sites. The work of adhesion is the work to part them, or twice the metal's surface energy if that is less. The contact angle follows from it by the Young–Dupré equation.", "method": "r²SCAN+rVV10 with PAW at 450 eV, in the DFT code. The learned potential PET-MAD searched for the face's reconstruction and the film's placing, and DFT relaxed the lowest that it found, with the ceramic's lower half held and the film's outer layers rigid. There is no dipole correction. Each material's crystal and surface energy, and an insulator's band edges, were calculated once beforehand, and aren't among this design's timed runs.", "check_against_measurements": {"summary": "The work of adhesion was compared with published wetting, mostly read at second hand (Samsonov 1980, Xiao 1996, Nicholas 1998, Frage 2002, and others). Nearly all is of liquid drops, whose works were divided by 0.78, the median ratio of the liquids' measured tensions to the calculated surface energies. Only six pairs on these crystals were scored, too few for a verdict. Changes between Ag, Cu, Co and Ni on TiN were 0.89 J/m² off, against 1.68 for predicting none. The one change of substrate was 2.7 J/m² off, against a single doubtful angle for Co on ZrN, so the least change is supported only for a change of metal. On TiN and TiC, Ag, Cu, Co and Sn came out 0.5 to 1.2 J/m² too high. Pairs that reacted in the laboratory or were disputed were left out, though some are allowed here, such as Co on TiC. The angle was not scored, and the height is unchecked. Those six are all on the rock salt structure. Two that were found later, Cu on Mo₂C and Ag on Ti₂SnC, were missed by 0.1 and 0.2 J/m². The second was calculated to wet fully, so its value is just twice silver's surface energy. The other structures are unchecked, as are films of Sb, Bi and compounds.", "properties": {"work of adhesion": {"bar": "missed, with an error in a change of 1.30 J/m² where at most 0.45 was allowed, on 4 independent changes where 8 were needed", "least_change_taken_as_resolved": "1.5 J/m²"}}}, "work_of_adhesion_J_per_m2": 0.6, "work_to_part_J_per_m2": 1.29, "work_to_part_before_sides_relax_J_per_m2": 1.5, "work_to_part_by_PET_MAD_J_per_m2": 0.99, "given_back_as_sides_relax_J_per_m2": {"film": 0.11, "ceramic": 0.1}, "contact_angle_degrees": 0, "metal_surface_energy_J_per_m2": 0.3, "ceramic_surface_energy_mean_of_both_faces_J_per_m2": 3.23, "first_layer_above_highest_ceramic_atom_angstrom": 2.51, "first_layer_to_nearest_ceramic_atom": {"Sb–Ti": {"least_angstrom": 2.79, "mean_angstrom": 2.83, "film_atoms": 6, "film_atoms_near_the_least": 6, "near_means_within_angstrom": 0.35}, "Sb–N": {"least_angstrom": 3.01, "mean_angstrom": 3.05, "film_atoms": 6, "film_atoms_near_the_least": 6, "near_means_within_angstrom": 0.35}}, "in_the_top_angstrom_of_a_cell_of_the_bare_face": "1 N and 1 Ti", "area_angstrom2": 101.0, "film_principal_strains": [0.0628, -0.0237], "angle_as_laid_between_film_shortest_in_plane_bond_and_face_shortest_repeat_degrees": 27.9, "k_mesh": [6, 1, 1], "crystals": ["Sb is indexed in R-3m, with a = 4.328 Å, c = 11.344 Å, as DFT relaxed it. It started from the Crystallography Open Database's entry 9009655, which PET-MAD relaxed first."], "structure_relaxed_by_PET_MAD": {"cell_angstrom": [[0.0, 4.225, 0.0], [-23.901, 0.0, 0.0], [0.0, 0.0, 29.992]], "elements": ["Ti", "Ti", "Ti", "Ti", "Ti", "Ti", "Ti", "Ti", "N", "N", "N", "N", "N", "N", "N", "N", "Ti", "Ti", "Ti", "Ti", "Ti", "Ti", "Ti", "Ti", "N", "N", "N", "N", "N", "N", "N", "N", "Ti", "Ti", "Ti", "Ti", "Ti", "Ti", "Ti", "Ti", "N", "N", "N", "N", "N", "N", "N", "N", "Ti", "Ti", "Ti", "Ti", "Ti", "Ti", "Ti", "Ti", "N", "N", "N", "N", "N", "N", "N", "N", "Ti", "Ti", "Ti", "Ti", "Ti", "Ti", "Ti", "Ti", "N", "N", "N", "N", "N", "N", "N", "N", "Ti", "Ti", "Ti", "Ti", "Ti", "Ti", "Ti", "Ti", "N", "N", "N", "N", "N", "N", "N", "N", "Sb", "Sb", "Sb", "Sb", "Sb", "Sb", "Sb", "Sb", "Sb", "Sb", "Sb", "Sb", "Sb", "Sb", "Sb", "Sb", "Sb", "Sb", "Sb", "Sb", "Sb", "Sb", "Sb", "Sb", "Sb", "Sb", "Sb", "Sb", "Sb", "Sb", "Sb", "Sb", "Sb", "Sb", "Sb", "Sb"], "positions_angstrom": [[-19.42, 2.112, 5.639], [-16.432, 2.112, 5.639], [-13.444, 2.112, 5.639], [-10.457, 2.112, 5.639], [-7.469, 2.112, 5.639], [-4.482, 2.112, 5.639], [-1.494, 2.112, 5.639], [-22.407, 2.112, 5.639], [-19.42, 0.001, 5.5], [-16.432, 0.001, 5.5], [-13.445, 0.001, 5.5], [-10.457, 0.001, 5.5], [-7.469, 0.001, 5.5], [-4.482, 0.001, 5.5], [-1.494, 0.001, 5.5], [-22.408, 0.001, 5.5], [-20.914, 4.225, 6.86], [-17.927, 4.225, 6.86], [-14.939, 4.225, 6.86], [-11.951, 4.225, 6.86], [-8.964, 4.225, 6.86], [-5.976, 4.225, 6.86], [-2.988, 4.225, 6.86], [-0.001, 4.225, 6.86], [-20.914, 2.112, 6.949], [-17.926, 2.112, 6.949], [-14.938, 2.112, 6.949], [-11.951, 2.112, 6.949], [-8.963, 2.112, 6.949], [-5.975, 2.112, 6.949], [-2.988, 2.112, 6.949], [-0.0, 2.112, 6.949], [-19.42, 2.113, 8.447], [-16.432, 2.113, 8.447], [-13.444, 2.113, 8.447], [-10.457, 2.113, 8.447], [-7.469, 2.113, 8.447], [-4.482, 2.113, 8.447], [-1.494, 2.113, 8.447], [-22.407, 2.113, 8.447], [-19.42, 0.0, 8.447], [-16.432, 0.0, 8.447], [-13.444, 0.0, 8.447], [-10.457, 0.0, 8.447], [-7.469, 0.0, 8.447], [-4.482, 0.0, 8.447], [-1.494, 0.0, 8.447], [-22.407, 0.0, 8.447], [-20.918, -0.002, 9.951], [-17.926, -0.0, 9.993], [-14.938, 0.002, 9.96], [-11.952, -0.005, 9.934], [-8.968, 0.003, 9.95], [-5.976, 0.002, 9.993], [-2.986, -0.001, 9.961], [-0.002, 0.006, 9.933], [-20.907, 2.111, 9.943], [-17.923, 2.112, 9.955], [-14.945, 2.114, 9.946], [-11.952, 2.108, 9.937], [-8.957, 2.115, 9.943], [-5.973, 2.114, 9.955], [-2.994, 2.112, 9.947], [-0.001, 2.117, 9.936], [-19.404, 2.104, 11.545], [-16.449, 2.115, 11.554], [-13.465, 2.105, 11.527], [-10.448, 2.106, 11.521], [-7.454, 2.118, 11.544], [-4.5, 2.108, 11.554], [-1.514, 2.117, 11.527], [-22.399, 2.116, 11.52], [-19.41, 4.216, 11.489], [-16.444, 4.226, 11.502], [-13.45, 4.217, 11.477], [-10.456, 4.218, 11.47], [-7.46, 4.229, 11.487], [-4.493, 4.219, 11.503], [-1.499, 4.228, 11.478], [-22.406, 4.227, 11.47], [-20.876, 4.224, 12.807], [-17.936, 4.222, 12.938], [-14.981, 4.219, 12.839], [-11.957, 4.22, 12.773], [-8.926, 4.223, 12.805], [-5.986, 4.224, 12.937], [-3.031, 4.23, 12.84], [-0.007, 4.227, 12.772], [-20.922, 2.062, 12.86], [-17.926, 2.106, 12.897], [-14.931, 2.157, 12.864], [-11.952, 2.038, 12.84], [-8.972, 2.161, 12.862], [-5.976, 2.119, 12.897], [-2.98, 2.065, 12.863], [-0.002, 2.185, 12.84], [-12.178, 3.485, 15.481], [-31.921, 4.862, 15.363], [-19.967, 3.589, 15.363], [-16.184, 4.854, 15.384], [-28.132, 3.599, 15.383], [-24.134, 4.955, 15.485], [-10.811, 5.544, 16.892], [-30.683, 2.832, 16.859], [-18.737, 5.618, 16.86], [-14.791, 2.85, 16.814], [-26.744, 5.604, 16.813], [-22.767, 2.895, 16.893], [-13.058, 5.276, 19.2], [-9.075, 3.164, 19.2], [-21.025, 5.276, 19.2], [-17.042, 3.164, 19.2], [-28.992, 5.276, 19.2], [-25.009, 3.164, 19.2], [-11.73, 3.164, 20.711], [-31.648, 5.276, 20.711], [-19.697, 3.164, 20.711], [-15.714, 5.276, 20.711], [-27.664, 3.164, 20.711], [-23.681, 5.276, 20.711], [-10.402, 5.276, 22.982], [-30.32, 3.163, 22.982], [-18.37, 5.276, 22.982], [-14.386, 3.163, 22.982], [-26.336, 5.276, 22.982], [-22.353, 3.163, 22.982], [-13.058, 5.276, 24.492], [-9.075, 3.164, 24.492], [-21.025, 5.276, 24.492], [-17.042, 3.164, 24.492], [-28.992, 5.276, 24.492], [-25.009, 3.164, 24.492]]}, "structure_relaxed_by_DFT": {"cell_angstrom": [[0.0, 4.225, 0.0], [-23.901, 0.0, 0.0], [0.0, 0.0, 29.992]], "elements": ["Ti", "Ti", "Ti", "Ti", "Ti", "Ti", "Ti", "Ti", "N", "N", "N", "N", "N", "N", "N", "N", "Ti", "Ti", "Ti", "Ti", "Ti", "Ti", "Ti", "Ti", "N", "N", "N", "N", "N", "N", "N", "N", "Ti", "Ti", "Ti", "Ti", "Ti", "Ti", "Ti", "Ti", "N", "N", "N", "N", "N", "N", "N", "N", "Ti", "Ti", "Ti", "Ti", "Ti", "Ti", "Ti", "Ti", "N", "N", "N", "N", "N", "N", "N", "N", "Ti", "Ti", "Ti", "Ti", "Ti", "Ti", "Ti", "Ti", "N", "N", "N", "N", "N", "N", "N", "N", "Ti", "Ti", "Ti", "Ti", "Ti", "Ti", "Ti", "Ti", "N", "N", "N", "N", "N", "N", "N", "N", "Sb", "Sb", "Sb", "Sb", "Sb", "Sb", "Sb", "Sb", "Sb", "Sb", "Sb", "Sb", "Sb", "Sb", "Sb", "Sb", "Sb", "Sb", "Sb", "Sb", "Sb", "Sb", "Sb", "Sb", "Sb", "Sb", "Sb", "Sb", "Sb", "Sb", "Sb", "Sb", "Sb", "Sb", "Sb", "Sb"], "positions_angstrom": [[-19.42, 2.112, 5.639], [-16.432, 2.112, 5.639], [-13.444, 2.112, 5.639], [-10.457, 2.112, 5.639], [-7.469, 2.112, 5.639], [-4.482, 2.112, 5.639], [-1.494, 2.112, 5.639], [-22.407, 2.112, 5.639], [-19.42, 0.001, 5.5], [-16.432, 0.001, 5.5], [-13.445, 0.001, 5.5], [-10.457, 0.001, 5.5], [-7.469, 0.001, 5.5], [-4.482, 0.001, 5.5], [-1.494, 0.001, 5.5], [-22.408, 0.001, 5.5], [-20.914, 4.225, 6.86], [-17.927, 4.225, 6.86], [-14.939, 4.225, 6.86], [-11.951, 4.225, 6.86], [-8.964, 4.225, 6.86], [-5.976, 4.225, 6.86], [-2.988, 4.225, 6.86], [-0.001, 4.225, 6.86], [-20.914, 2.112, 6.949], [-17.926, 2.112, 6.949], [-14.938, 2.112, 6.949], [-11.951, 2.112, 6.949], [-8.963, 2.112, 6.949], [-5.975, 2.112, 6.949], [-2.988, 2.112, 6.949], [-0.0, 2.112, 6.949], [-19.42, 2.113, 8.447], [-16.432, 2.113, 8.447], [-13.444, 2.113, 8.447], [-10.457, 2.113, 8.447], [-7.469, 2.113, 8.447], [-4.482, 2.113, 8.447], [-1.494, 2.113, 8.447], [-22.407, 2.113, 8.447], [-19.42, 0.0, 8.447], [-16.432, 0.0, 8.447], [-13.444, 0.0, 8.447], [-10.457, 0.0, 8.447], [-7.469, 0.0, 8.447], [-4.482, 0.0, 8.447], [-1.494, 0.0, 8.447], [-22.407, 0.0, 8.447], [-20.914, -0.002, 9.97], [-17.924, -0.001, 9.998], [-14.938, 0.002, 9.974], [-11.949, -0.0, 9.949], [-8.963, 0.002, 9.97], [-5.973, 0.002, 9.998], [-2.988, -0.002, 9.974], [0.001, 0.0, 9.949], [-20.911, 2.108, 9.936], [-17.925, 2.112, 9.947], [-14.942, 2.116, 9.938], [-11.951, 2.109, 9.927], [-8.96, 2.118, 9.936], [-5.975, 2.114, 9.947], [-2.992, 2.11, 9.938], [-0.0, 2.116, 9.927], [-19.406, 2.101, 11.526], [-16.441, 2.118, 11.53], [-13.458, 2.113, 11.527], [-10.448, 2.112, 11.528], [-7.455, 2.124, 11.527], [-4.491, 2.107, 11.53], [-1.508, 2.112, 11.527], [-22.399, 2.114, 11.528], [-19.414, 4.214, 11.482], [-16.435, 4.229, 11.485], [-13.448, 4.224, 11.458], [-10.457, 4.226, 11.45], [-7.464, 4.236, 11.482], [-4.485, 4.222, 11.485], [-1.497, 4.226, 11.458], [-22.408, 4.225, 11.45], [-20.894, 4.223, 12.821], [-17.928, 4.217, 12.89], [-14.96, 4.23, 12.838], [-11.956, 4.231, 12.786], [-8.943, 4.228, 12.821], [-5.977, 4.232, 12.891], [-3.01, 4.221, 12.838], [-0.006, 4.219, 12.786], [-20.922, 2.067, 12.842], [-17.927, 2.108, 12.869], [-14.931, 2.148, 12.848], [-11.95, 2.058, 12.806], [-8.972, 2.158, 12.842], [-5.976, 2.117, 12.869], [-2.981, 2.077, 12.848], [0.001, 2.167, 12.806], [-12.174, 3.456, 15.457], [-31.913, 4.977, 15.373], [-19.958, 3.47, 15.372], [-16.118, 5.022, 15.37], [-28.07, 3.44, 15.372], [-24.123, 4.993, 15.458], [-10.796, 5.527, 16.836], [-30.656, 2.917, 16.831], [-18.701, 5.53, 16.83], [-14.796, 2.988, 16.851], [-26.748, 5.473, 16.848], [-22.743, 2.922, 16.835], [-13.054, 5.279, 19.113], [-9.07, 3.167, 19.113], [-21.021, 5.279, 19.113], [-17.037, 3.167, 19.113], [-28.988, 5.279, 19.113], [-25.004, 3.167, 19.113], [-11.726, 3.167, 20.623], [-31.644, 5.279, 20.623], [-19.693, 3.167, 20.623], [-15.709, 5.279, 20.623], [-27.66, 3.167, 20.623], [-23.676, 5.279, 20.623], [-10.398, 5.279, 22.894], [-30.316, 3.167, 22.894], [-18.365, 5.279, 22.894], [-14.382, 3.167, 22.894], [-26.332, 5.279, 22.894], [-22.349, 3.167, 22.894], [-13.054, 5.279, 24.405], [-9.07, 3.167, 24.405], [-21.021, 5.279, 24.405], [-17.037, 3.167, 24.405], [-28.988, 5.279, 24.405], [-25.004, 3.167, 24.405]]}, "work_of_adhesion_is_capped": "The calculated work to part is larger than the metal's own work of cohesion, so the work of adhesion is the latter. The work to part is the interface's, and a margin of under about 0.1 J/m² doesn't settle which would break first.", "run_times": ["search of a film's placings with PET-MAD (132 atoms): 89 s on 16 vCPUs (AMD EPYC).", "r²SCAN+rVV10 relaxation of a slab, 5 runs (36 to 132 atoms): 27 to 365 s each on 16 vCPUs (AMD EPYC)."]}